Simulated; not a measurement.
{"material": "monolayer MoTe₂ on Rh(100)", "family": "contacts to monolayer semiconductors", "design": {"channel": "MoTe2", "contact": "Rh", "face": "(100)"}, "system": "monolayer MoTe₂ on Rh(100)", "channel": "MoTe₂", "contact": "Rh", "contact_structure": "fcc", "contact_face": "(100)", "method": "One unstrained sheet on a slab of the contact, relaxed in r²SCAN+rVV10 by our DFT code, with 0.1 eV of Gaussian smearing, from a structure that the learned potential PET-MAD had chosen and relaxed. The free sheet's HSE06 band edges, with spin–orbit shifts from r²SCAN in VASP, are placed by the electrostatic potential at the sheet's innermost atoms. The values are the cells' weighted mean.", "check_against_measurements": {"summary": "Against published spectra of 18 monolayers on clean conductors (such as those of Bruix et al.), hole barriers were 0.20 eV off (root mean square, and 0.64 at worst), and the change from one channel to another 0.13 eV off, while three monolayer transistors' electron barriers (Xing et al. and Liu et al.) were 0.16 to 0.63 eV under the calculated ones. The change from one contact to another is much less sure: in those spectra it was 0.23 eV off, no better than predicting no change (0.20), and in devices, mostly of thicker flakes that were calculated as one sheet, it was 0.34 eV off against 0.42, a gain that rests on one laboratory's series, with only 5 of 14 large calculated changes measured at half their size or more. One more measured contact gave no result, as its relaxation didn't settle. A later comparison, with one spectrum each of MoSSe, WSSe, PtTe₂, phosphorene, arsenene and PbI₂ (such as that of Sakano et al.), was worse: their hole barriers were 0.38 eV off (0.73 for phosphorene), and a change of channel 0.41 eV, against 0.73 for predicting none. Beyond those, only the dichalcogenides of Mo and W, PtSe₂, InSe and GaSe were compared. The other properties, the metallic compounds and most of the other contacts weren't.", "properties": {"electron barrier": {"bar": "missed, with an error of 0.23 eV in a change of contact in spectra, against 0.20 for predicting no change, though it met the bar in devices and, over all the spectra, for a change of channel", "least_change_taken_as_resolved": "0.45 eV"}, "hole barrier": {"bar": "missed, with an error of 0.23 eV in a change of contact in spectra, against 0.20 for predicting no change, though it met the bar in devices and, over all the spectra, for a change of channel", "least_change_taken_as_resolved": "0.45 eV"}}, "failed": {"a barrier's change between two contacts, against spectra": "an error in a change of 0.23 eV, against a bar of 0.40 and 0.20 for predicting no change, though it beat that against devices"}}, "limits": "This is an ideal, clean and static contact to an undoped sheet, unlike a metal that is evaporated straight onto one. The free sheet's edges are moved rigidly, which leaves out the contact's screening of the gap and the mixing of their states. Barriers read from transistors can be far lower. Only pure Fe, Co and Ni have spin, and no charge density wave is looked for, though a contact's free top layer can relax into one. The sheet can shift one thin slab's work function by up to about 0.3 eV.", "caution": "Some of these results are doubtful; see the notes after them.", "definitions": "The electron barrier is the sheet's conduction edge less the Fermi level, and the hole barrier the Fermi level less its valence edge. The spacing is between the two facing planes of atoms. The work of separation parts the two without letting either relax.", "free_sheet": {"structure": "2H", "lattice_A": [3.539, 3.539], "ionisation_energy_eV": 5.079, "electron_affinity_eV": 3.703}, "values": {"electron_barrier_eV": 0.804, "hole_barrier_eV": 0.572, "work_function_of_slab_underside_eV": 5.2, "vacuum_level_change_on_adding_sheet_eV": -0.799, "rigid_work_of_separation_J_per_m2": 1.858, "spacing_between_outer_planes_A": 2.349}, "cells": [{"contact_thickness": "5 planes", "contact_strains": [0.0235, -0.0151], "area_A2": 108.45, "weight": 0.5, "values": {"electron_barrier_eV": 0.811, "hole_barrier_eV": 0.565, "work_function_of_slab_underside_eV": 5.209, "vacuum_level_change_on_adding_sheet_eV": -0.802, "rigid_work_of_separation_J_per_m2": 1.852, "spacing_between_outer_planes_A": 2.351}, "largest_force_eV_per_A": 0.022, "structure_from_learned_potential": {"cell_A": [[-0.0, 6.129, 0.0], [-17.694, 0.0, 0.0], [0.0, 0.0, 27.543]], "symbols": ["Mo", "Te", "Te", "Mo", "Te", "Te", "Mo", "Te", "Te", "Mo", "Te", "Te", "Mo", "Te", "Te", "Mo", "Te", "Te", "Mo", "Te", "Te", "Mo", "Te", "Te", "Mo", "Te", "Te", "Mo", "Te", "Te", "Rh", "Rh", "Rh", "Rh", "Rh", "Rh", "Rh", "Rh", "Rh", "Rh", "Rh", "Rh", "Rh", "Rh", "Rh", "Rh", "Rh", "Rh", "Rh", "Rh", "Rh", "Rh", "Rh", "Rh", "Rh", "Rh", "Rh", "Rh", "Rh", "Rh", "Rh", "Rh", "Rh", "Rh", "Rh", "Rh", "Rh", "Rh", "Rh", "Rh", "Rh", "Rh", "Rh", "Rh", "Rh", "Rh", "Rh", "Rh", "Rh", "Rh", "Rh", "Rh", "Rh", "Rh", "Rh", "Rh", "Rh", "Rh", "Rh", "Rh", "Rh", "Rh", "Rh", "Rh", "Rh", "Rh", "Rh", "Rh", "Rh", "Rh", "Rh", "Rh", "Rh", "Rh", "Rh"], "positions_A": [[-23.772, 5.29, 18.718], [-23.714, 7.306, 20.526], [-23.765, 7.324, 16.842], [-25.484, 8.334, 18.75], [-25.497, 10.372, 20.543], [-25.518, 10.373, 16.928], [-20.16, 5.247, 18.621], [-20.15, 7.3, 20.395], [-20.237, 7.311, 16.841], [-21.994, 8.308, 18.677], [-21.933, 10.379, 20.44], [-22.017, 10.369, 16.916], [-16.709, 5.248, 18.593], [-16.679, 7.299, 20.372], [-16.666, 7.28, 16.766], [-18.416, 8.363, 18.58], [-18.419, 10.354, 20.409], [-18.434, 10.377, 16.626], [-13.113, 5.286, 18.668], [-13.174, 7.302, 20.473], [-13.06, 7.321, 16.798], [-14.882, 8.303, 18.623], [-14.927, 10.365, 20.388], [-14.896, 10.36, 16.838], [-9.591, 5.24, 18.759], [-9.601, 7.316, 20.522], [-9.584, 7.301, 17.007], [-11.39, 8.342, 18.726], [-11.406, 10.379, 20.516], [-11.318, 10.383, 16.898], [-2.372, 4.903, 14.468], [-1.181, 2.445, 14.478], [-0.008, -0.004, 14.491], [-4.728, 3.658, 14.45], [-3.552, 1.219, 14.449], [-8.266, 4.918, 14.464], [-7.081, 2.455, 14.506], [-5.896, -0.02, 14.466], [-10.606, 3.666, 14.466], [-9.433, 1.224, 14.464], [-14.141, 4.916, 14.44], [-12.974, 2.465, 14.457], [-11.8, -0.004, 14.502], [-16.511, 3.677, 14.498], [-15.326, 1.235, 14.458], [-1.769, 0.613, 12.622], [-0.59, 4.291, 12.622], [-17.104, 1.839, 12.622], [-4.129, 5.516, 12.622], [-2.949, 3.065, 12.622], [-7.667, 0.613, 12.622], [-6.488, 4.291, 12.622], [-5.308, 1.839, 12.622], [-10.027, 5.516, 12.622], [-8.847, 3.065, 12.622], [-13.565, 0.613, 12.622], [-12.386, 4.291, 12.622], [-11.206, 1.839, 12.622], [-15.925, 5.516, 12.622], [-14.745, 3.065, 12.622], [-1.18, 2.452, 10.719], [-17.694, 0.0, 10.719], [-16.514, 3.678, 10.719], [-3.539, 1.226, 10.719], [-2.359, 4.904, 10.719], [-7.078, 2.452, 10.719], [-5.898, 0.0, 10.719], [-4.718, 3.678, 10.719], [-9.437, 1.226, 10.719], [-8.257, 4.904, 10.719], [-12.976, 2.452, 10.719], [-11.796, 0.0, 10.719], [-10.616, 3.678, 10.719], [-15.335, 1.226, 10.719], [-14.155, 4.904, 10.719], [-0.59, 4.291, 8.808], [-17.104, 1.839, 8.808], [-15.925, 5.516, 8.808], [-2.949, 3.065, 8.808], [-1.769, 0.613, 8.808], [-6.488, 4.291, 8.808], [-5.308, 1.839, 8.808], [-4.129, 5.516, 8.808], [-8.847, 3.065, 8.808], [-7.667, 0.613, 8.808], [-12.386, 4.291, 8.808], [-11.206, 1.839, 8.808], [-10.027, 5.516, 8.808], [-14.745, 3.065, 8.808], [-13.565, 0.613, 8.808], [0.0, 0.0, 7.0], [-16.514, 3.678, 7.0], [-15.335, 1.226, 7.0], [-2.359, 4.904, 7.0], [-1.18, 2.452, 7.0], [-5.898, 0.0, 7.0], [-4.718, 3.678, 7.0], [-3.539, 1.226, 7.0], [-8.257, 4.904, 7.0], [-7.078, 2.452, 7.0], [-11.796, 0.0, 7.0], [-10.616, 3.678, 7.0], [-9.437, 1.226, 7.0], [-14.155, 4.904, 7.0], [-12.976, 2.452, 7.0]]}, "structure_after_dft": {"cell_A": [[-0.0, 6.129, 0.0], [-17.694, 0.0, 0.0], [0.0, 0.0, 27.543]], "symbols": ["Mo", "Te", "Te", "Mo", "Te", "Te", "Mo", "Te", "Te", "Mo", "Te", "Te", "Mo", "Te", "Te", "Mo", "Te", "Te", "Mo", "Te", "Te", "Mo", "Te", "Te", "Mo", "Te", "Te", "Mo", "Te", "Te", "Rh", "Rh", "Rh", "Rh", "Rh", "Rh", "Rh", "Rh", "Rh", "Rh", "Rh", "Rh", "Rh", "Rh", "Rh", "Rh", "Rh", "Rh", "Rh", "Rh", "Rh", "Rh", "Rh", "Rh", "Rh", "Rh", "Rh", "Rh", "Rh", "Rh", "Rh", "Rh", "Rh", "Rh", "Rh", "Rh", "Rh", "Rh", "Rh", "Rh", "Rh", "Rh", "Rh", "Rh", "Rh", "Rh", "Rh", "Rh", "Rh", "Rh", "Rh", "Rh", "Rh", "Rh", "Rh", "Rh", "Rh", "Rh", "Rh", "Rh", "Rh", "Rh", "Rh", "Rh", "Rh", "Rh", "Rh", "Rh", "Rh", "Rh", "Rh", "Rh", "Rh", "Rh", "Rh"], "positions_A": [[-23.793, 5.299, 18.676], [-23.7, 7.3, 20.507], [-23.794, 7.308, 16.808], [-25.459, 8.335, 18.722], [-25.48, 10.368, 20.528], [-25.533, 10.361, 16.91], [-20.116, 5.249, 18.519], [-20.135, 7.298, 20.312], [-20.234, 7.333, 16.788], [-22.015, 8.266, 18.617], [-21.909, 10.373, 20.348], [-22.032, 10.356, 16.905], [-16.693, 5.248, 18.544], [-16.672, 7.309, 20.311], [-16.604, 7.288, 16.748], [-18.398, 8.39, 18.497], [-18.413, 10.359, 20.352], [-18.372, 10.401, 16.546], [-13.068, 5.311, 18.649], [-13.156, 7.31, 20.48], [-13.029, 7.32, 16.77], [-14.825, 8.297, 18.59], [-14.912, 10.375, 20.349], [-14.84, 10.378, 16.843], [-9.584, 5.206, 18.741], [-9.592, 7.312, 20.481], [-9.584, 7.293, 17.018], [-11.403, 8.349, 18.709], [-11.39, 10.38, 20.515], [-11.303, 10.375, 16.884], [-2.369, 4.904, 14.467], [-1.187, 2.439, 14.506], [-0.007, -0.007, 14.502], [-4.721, 3.666, 14.461], [-3.563, 1.224, 14.438], [-8.259, 4.922, 14.464], [-7.068, 2.456, 14.486], [-5.892, -0.01, 14.455], [-10.601, 3.672, 14.461], [-9.428, 1.228, 14.492], [-14.147, 4.911, 14.455], [-12.974, 2.469, 14.451], [-11.802, 0.005, 14.486], [-16.518, 3.672, 14.492], [-15.324, 1.231, 14.457], [-1.769, 0.613, 12.625], [-0.59, 4.291, 12.625], [-17.104, 1.839, 12.625], [-4.129, 5.516, 12.625], [-2.949, 3.065, 12.625], [-7.667, 0.613, 12.625], [-6.488, 4.291, 12.625], [-5.308, 1.839, 12.625], [-10.027, 5.516, 12.625], [-8.847, 3.065, 12.625], [-13.565, 0.613, 12.625], [-12.386, 4.291, 12.625], [-11.206, 1.839, 12.625], [-15.925, 5.516, 12.625], [-14.745, 3.065, 12.625], [-1.18, 2.452, 10.728], [-17.694, 0.0, 10.728], [-16.514, 3.678, 10.728], [-3.539, 1.226, 10.728], [-2.359, 4.904, 10.728], [-7.078, 2.452, 10.728], [-5.898, 0.0, 10.728], [-4.718, 3.678, 10.728], [-9.437, 1.226, 10.728], [-8.257, 4.904, 10.728], [-12.976, 2.452, 10.728], [-11.796, 0.0, 10.728], [-10.616, 3.678, 10.728], [-15.335, 1.226, 10.728], [-14.155, 4.904, 10.728], [-0.59, 4.291, 8.826], [-17.104, 1.839, 8.826], [-15.925, 5.516, 8.826], [-2.949, 3.065, 8.826], [-1.769, 0.613, 8.826], [-6.488, 4.291, 8.826], [-5.308, 1.839, 8.826], [-4.129, 5.516, 8.826], [-8.847, 3.065, 8.826], [-7.667, 0.613, 8.826], [-12.386, 4.291, 8.826], [-11.206, 1.839, 8.826], [-10.027, 5.516, 8.826], [-14.745, 3.065, 8.826], [-13.565, 0.613, 8.826], [0.0, 0.0, 7.017], [-16.514, 3.678, 7.017], [-15.335, 1.226, 7.017], [-2.359, 4.904, 7.017], [-1.18, 2.452, 7.017], [-5.898, 0.0, 7.017], [-4.718, 3.678, 7.017], [-3.539, 1.226, 7.017], [-8.257, 4.904, 7.017], [-7.078, 2.452, 7.017], [-11.796, 0.0, 7.017], [-10.616, 3.678, 7.017], [-9.437, 1.226, 7.017], [-14.155, 4.904, 7.017], [-12.976, 2.452, 7.017]]}}, {"contact_thickness": "6 planes", "contact_strains": [0.0235, -0.0151], "area_A2": 108.45, "weight": 0.5, "values": {"electron_barrier_eV": 0.797, "hole_barrier_eV": 0.579, "work_function_of_slab_underside_eV": 5.192, "vacuum_level_change_on_adding_sheet_eV": -0.795, "rigid_work_of_separation_J_per_m2": 1.865, "spacing_between_outer_planes_A": 2.347}, "largest_force_eV_per_A": 0.027, "structure_from_learned_potential": {"cell_A": [[-0.0, 6.129, 0.0], [-17.694, 0.0, 0.0], [0.0, 0.0, 29.446]], "symbols": ["Mo", "Te", "Te", "Mo", "Te", "Te", "Mo", "Te", "Te", "Mo", "Te", "Te", "Mo", "Te", "Te", "Mo", "Te", "Te", "Mo", "Te", "Te", "Mo", "Te", "Te", "Mo", "Te", "Te", "Mo", "Te", "Te", "Rh", "Rh", "Rh", "Rh", "Rh", "Rh", "Rh", "Rh", "Rh", "Rh", "Rh", "Rh", "Rh", "Rh", "Rh", "Rh", "Rh", "Rh", "Rh", "Rh", "Rh", "Rh", "Rh", "Rh", "Rh", "Rh", "Rh", "Rh", "Rh", "Rh", "Rh", "Rh", "Rh", "Rh", "Rh", "Rh", "Rh", "Rh", "Rh", "Rh", "Rh", "Rh", "Rh", "Rh", "Rh", "Rh", "Rh", "Rh", "Rh", "Rh", "Rh", "Rh", "Rh", "Rh", "Rh", "Rh", "Rh", "Rh", "Rh", "Rh", "Rh", "Rh", "Rh", "Rh", "Rh", "Rh", "Rh", "Rh", "Rh", "Rh", "Rh", "Rh", "Rh", "Rh", "Rh", "Rh", "Rh", "Rh", "Rh", "Rh", "Rh", "Rh", "Rh", "Rh", "Rh", "Rh", "Rh", "Rh", "Rh", "Rh"], "positions_A": [[-31.399, 5.79, 20.514], [-31.446, 7.847, 22.284], [-31.42, 7.845, 18.723], [-33.228, 8.854, 20.491], [-33.196, 10.911, 22.265], [-33.192, 10.893, 18.672], [-27.913, 5.822, 20.62], [-27.93, 7.864, 22.406], [-27.841, 7.865, 18.801], [-29.641, 8.902, 20.561], [-29.697, 10.915, 22.367], [-29.58, 10.935, 18.682], [-24.315, 5.826, 20.651], [-24.33, 7.861, 22.446], [-24.341, 7.862, 18.82], [-26.109, 8.858, 20.655], [-26.125, 10.932, 22.419], [-26.103, 10.919, 18.903], [-20.819, 5.792, 20.586], [-20.763, 7.865, 22.348], [-20.844, 7.855, 18.829], [-22.603, 8.905, 20.623], [-22.547, 10.924, 22.428], [-22.592, 10.941, 18.754], [-17.252, 5.847, 20.484], [-17.244, 7.838, 22.314], [-17.267, 7.859, 18.535], [-18.988, 8.864, 20.53], [-18.978, 10.915, 22.306], [-19.068, 10.924, 18.744], [-2.372, 4.897, 16.347], [-1.19, 2.45, 16.367], [-0.003, -0.011, 16.37], [-4.717, 3.658, 16.363], [-3.548, 1.207, 16.35], [-8.253, 4.904, 16.36], [-7.086, 2.465, 16.364], [-5.9, 0.002, 16.407], [-10.62, 3.673, 16.396], [-9.428, 1.216, 16.362], [-14.149, 4.912, 16.359], [-12.962, 2.463, 16.339], [-11.796, 0.011, 16.356], [-16.523, 3.672, 16.383], [-15.333, 1.224, 16.399], [-1.769, 0.613, 14.52], [-0.59, 4.291, 14.52], [-17.104, 1.839, 14.52], [-4.129, 5.516, 14.52], [-2.949, 3.065, 14.52], [-7.667, 0.613, 14.52], [-6.488, 4.291, 14.52], [-5.308, 1.839, 14.52], [-10.027, 5.516, 14.52], [-8.847, 3.065, 14.52], [-13.565, 0.613, 14.52], [-12.386, 4.291, 14.52], [-11.206, 1.839, 14.52], [-15.925, 5.516, 14.52], [-14.745, 3.065, 14.52], [-1.18, 2.452, 12.623], [-17.694, 0.0, 12.623], [-16.514, 3.678, 12.623], [-3.539, 1.226, 12.623], [-2.359, 4.904, 12.623], [-7.078, 2.452, 12.623], [-5.898, 0.0, 12.623], [-4.718, 3.678, 12.623], [-9.437, 1.226, 12.623], [-8.257, 4.904, 12.623], [-12.976, 2.452, 12.623], [-11.796, 0.0, 12.623], [-10.616, 3.678, 12.623], [-15.335, 1.226, 12.623], [-14.155, 4.904, 12.623], [-0.59, 4.291, 10.71], [-17.104, 1.839, 10.71], [-15.925, 5.516, 10.71], [-2.949, 3.065, 10.71], [-1.769, 0.613, 10.71], [-6.488, 4.291, 10.71], [-5.308, 1.839, 10.71], [-4.129, 5.516, 10.71], [-8.847, 3.065, 10.71], [-7.667, 0.613, 10.71], [-12.386, 4.291, 10.71], [-11.206, 1.839, 10.71], [-10.027, 5.516, 10.71], [-14.745, 3.065, 10.71], [-13.565, 0.613, 10.71], [0.0, 0.0, 8.809], [-16.514, 3.678, 8.809], [-15.335, 1.226, 8.809], [-2.359, 4.904, 8.809], [-1.18, 2.452, 8.809], [-5.898, 0.0, 8.809], [-4.718, 3.678, 8.809], [-3.539, 1.226, 8.809], [-8.257, 4.904, 8.809], [-7.078, 2.452, 8.809], [-11.796, 0.0, 8.809], [-10.616, 3.678, 8.809], [-9.437, 1.226, 8.809], [-14.155, 4.904, 8.809], [-12.976, 2.452, 8.809], [-17.104, 1.839, 7.0], [-15.925, 5.516, 7.0], [-14.745, 3.065, 7.0], [-1.769, 0.613, 7.0], [-0.59, 4.291, 7.0], [-5.308, 1.839, 7.0], [-4.129, 5.516, 7.0], [-2.949, 3.065, 7.0], [-7.667, 0.613, 7.0], [-6.488, 4.291, 7.0], [-11.206, 1.839, 7.0], [-10.027, 5.516, 7.0], [-8.847, 3.065, 7.0], [-13.565, 0.613, 7.0], [-12.386, 4.291, 7.0]]}, "structure_after_dft": {"cell_A": [[-0.0, 6.129, 0.0], [-17.694, 0.0, 0.0], [0.0, 0.0, 29.446]], "symbols": ["Mo", "Te", "Te", "Mo", "Te", "Te", "Mo", "Te", "Te", "Mo", "Te", "Te", "Mo", "Te", "Te", "Mo", "Te", "Te", "Mo", "Te", "Te", "Mo", "Te", "Te", "Mo", "Te", "Te", "Mo", "Te", "Te", "Rh", "Rh", "Rh", "Rh", "Rh", "Rh", "Rh", "Rh", "Rh", "Rh", "Rh", "Rh", "Rh", "Rh", "Rh", "Rh", "Rh", "Rh", "Rh", "Rh", "Rh", "Rh", "Rh", "Rh", "Rh", "Rh", "Rh", "Rh", "Rh", "Rh", "Rh", "Rh", "Rh", "Rh", "Rh", "Rh", "Rh", "Rh", "Rh", "Rh", "Rh", "Rh", "Rh", "Rh", "Rh", "Rh", "Rh", "Rh", "Rh", "Rh", "Rh", "Rh", "Rh", "Rh", "Rh", "Rh", "Rh", "Rh", "Rh", "Rh", "Rh", "Rh", "Rh", "Rh", "Rh", "Rh", "Rh", "Rh", "Rh", "Rh", "Rh", "Rh", "Rh", "Rh", "Rh", "Rh", "Rh", "Rh", "Rh", "Rh", "Rh", "Rh", "Rh", "Rh", "Rh", "Rh", "Rh", "Rh", "Rh", "Rh"], "positions_A": [[-31.344, 5.798, 20.468], [-31.437, 7.866, 22.235], [-31.366, 7.87, 18.713], [-33.216, 8.858, 20.426], [-33.195, 10.929, 22.186], [-33.136, 10.911, 18.643], [-27.929, 5.833, 20.591], [-27.919, 7.871, 22.39], [-27.828, 7.863, 18.775], [-29.603, 8.934, 20.528], [-29.684, 10.931, 22.362], [-29.553, 10.941, 18.64], [-24.292, 5.83, 20.611], [-24.318, 7.857, 22.423], [-24.359, 7.85, 18.786], [-26.102, 8.826, 20.625], [-26.12, 10.931, 22.367], [-26.106, 10.914, 18.902], [-20.846, 5.752, 20.515], [-20.744, 7.865, 22.242], [-20.866, 7.847, 18.807], [-22.634, 8.917, 20.57], [-22.538, 10.919, 22.401], [-22.624, 10.929, 18.705], [-17.245, 5.881, 20.387], [-17.243, 7.85, 22.242], [-17.212, 7.895, 18.436], [-18.949, 8.874, 20.415], [-18.968, 10.918, 22.214], [-19.073, 10.952, 18.679], [-2.382, 4.902, 16.328], [-1.187, 2.451, 16.358], [-0.007, -0.018, 16.387], [-4.712, 3.664, 16.344], [-3.54, 1.214, 16.353], [-8.25, 4.906, 16.381], [-7.08, 2.471, 16.352], [-5.889, 0.005, 16.389], [-10.622, 3.687, 16.377], [-9.421, 1.222, 16.351], [-14.148, 4.906, 16.353], [-12.968, 2.461, 16.342], [-11.794, 0.018, 16.342], [-16.522, 3.669, 16.386], [-15.338, 1.22, 16.382], [-1.769, 0.613, 14.51], [-0.59, 4.291, 14.51], [-17.104, 1.839, 14.51], [-4.129, 5.516, 14.51], [-2.949, 3.065, 14.51], [-7.667, 0.613, 14.51], [-6.488, 4.291, 14.51], [-5.308, 1.839, 14.51], [-10.027, 5.516, 14.51], [-8.847, 3.065, 14.51], [-13.565, 0.613, 14.51], [-12.386, 4.291, 14.51], [-11.206, 1.839, 14.51], [-15.925, 5.516, 14.51], [-14.745, 3.065, 14.51], [-1.18, 2.452, 12.634], [-17.694, 0.0, 12.634], [-16.514, 3.678, 12.634], [-3.539, 1.226, 12.634], [-2.359, 4.904, 12.634], [-7.078, 2.452, 12.634], [-5.898, 0.0, 12.634], [-4.718, 3.678, 12.634], [-9.437, 1.226, 12.634], [-8.257, 4.904, 12.634], [-12.976, 2.452, 12.634], [-11.796, 0.0, 12.634], [-10.616, 3.678, 12.634], [-15.335, 1.226, 12.634], [-14.155, 4.904, 12.634], [-0.59, 4.291, 10.728], [-17.104, 1.839, 10.728], [-15.925, 5.516, 10.728], [-2.949, 3.065, 10.728], [-1.769, 0.613, 10.728], [-6.488, 4.291, 10.728], [-5.308, 1.839, 10.728], [-4.129, 5.516, 10.728], [-8.847, 3.065, 10.728], [-7.667, 0.613, 10.728], [-12.386, 4.291, 10.728], [-11.206, 1.839, 10.728], [-10.027, 5.516, 10.728], [-14.745, 3.065, 10.728], [-13.565, 0.613, 10.728], [0.0, 0.0, 8.838], [-16.514, 3.678, 8.838], [-15.335, 1.226, 8.838], [-2.359, 4.904, 8.838], [-1.18, 2.452, 8.838], [-5.898, 0.0, 8.838], [-4.718, 3.678, 8.838], [-3.539, 1.226, 8.838], [-8.257, 4.904, 8.838], [-7.078, 2.452, 8.838], [-11.796, 0.0, 8.838], [-10.616, 3.678, 8.838], [-9.437, 1.226, 8.838], [-14.155, 4.904, 8.838], [-12.976, 2.452, 8.838], [-17.104, 1.839, 7.031], [-15.925, 5.516, 7.031], [-14.745, 3.065, 7.031], [-1.769, 0.613, 7.031], [-0.59, 4.291, 7.031], [-5.308, 1.839, 7.031], [-4.129, 5.516, 7.031], [-2.949, 3.065, 7.031], [-7.667, 0.613, 7.031], [-6.488, 4.291, 7.031], [-11.206, 1.839, 7.031], [-10.027, 5.516, 7.031], [-8.847, 3.065, 7.031], [-13.565, 0.613, 7.031], [-12.386, 4.291, 7.031]]}}], "notes_on_the_results": {"notes": ["the sheet is chemically bound, by over 1 J/m², so mixed states may lie in its gap, and the barriers only say where the free sheet's edges would lie"]}, "run_times": ["starting structure from the learned potential PET-MAD, 2 runs (105 to 120 atoms): 55 to 98 s each on 16 vCPUs (AMD EPYC).", "r²SCAN+rVV10 relaxation in our DFT code, 2 runs (105 to 120 atoms): 503 to 603 s each on 60 vCPUs (AMD EPYC, Intel Xeon).", "r²SCAN+rVV10 single point in our DFT code, 2 runs (105 to 120 atoms): 171 to 257 s each on 60 vCPUs (AMD EPYC, Intel Xeon).", "r²SCAN+rVV10 single points on the whole and its two parts in our DFT code (105 atoms): 245 s on 60 vCPUs (Intel Xeon).", "r²SCAN+rVV10 single points on the whole and its two parts in our DFT code (120 atoms): 511 s on 60 vCPUs (AMD EPYC)."]}